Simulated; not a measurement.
{"formula": "SrZrO3", "space_group": "Pnma", "property": "relaxed structure and ground state", "method": {"name": "r²SCAN", "program": "VASP 6.6.1", "in_general": "The crystal is relaxed with density functional theory in VASP, a plane-wave PAW code, using r²SCAN, a meta-GGA functional, with spin. DFT starts from a learned potential's guess (PET-MAD or PET-OMat) where that lies near the starting structure, and from the starting structure too where the guess goes far. A few collinear magnetic orders are tried wherever a moment survives, and the relaxation keeps the starting symmetry unless such an order lowers it. All this is at 0 K, for perfectly ordered crystals, without zero-point energy, spin–orbit coupling, a Hubbard U or long-range dispersion forces. VASP gives the energies, forces and stresses, and our own optimiser moves the atoms and the cell, with the stress corrected for the finite cutoff."}, "structure": {"cell": {"a": 5.839, "b": 8.209, "c": 5.794}, "sites": [["Sr", "4c", 0.0304, 0.25, 0.4933], ["Zr", "4a", 0, 0, 0], ["O", "4c", 0.4814, 0.25, 0.5745], ["O", "8d", 0.2146, 0.5393, 0.7145]], "relaxed_in": "r²SCAN", "starting_structure": "a measured one from the Crystallography Open Database", "before_relaxation": {"space_group": "Pnma", "cell": {"a": 5.811, "b": 8.196, "c": 5.791}, "sites": [["Sr", "4c", 0.0242, 0.25, 0.496], ["Zr", "4a", 0, 0, 0], ["O", "4c", 0.488, 0.25, 0.589], ["O", "8d", 0.208, 0.525, 0.7197]]}}, "values": {"volume_Å3_per_atom": 13.89, "density_g_per_cm3": 5.42, "formation_energy_eV_per_atom": -3.603, "cohesive_energy_eV_per_atom": 6.78, "band_gap_eV": 4.28, "least_direct_gap_eV": 4.3, "magnetic_order": "none"}, "measured": ["Measured at an unlisted temperature: a = 5.811 Å, b = 8.196 Å and c = 5.791 Å (Cavalcante et al., Solid State Sciences 9, 1020, 2007; COD 1528398). The relaxed volume is 0.7% larger. In the measured cell, the relaxed fractional coordinates put every atom within 0.13 Å of its measured place."], "notes_on_the_results": {"notes": ["Relaxed SrZrO₃: space group Pnma, 20 atoms in the primitive cell, 13.89 Å³ per atom, 5.42 g/cm³", "Neighbours: Sr has 10 O at 2.52 to 3.30 Å [2 more O at 3.45 Å]. Zr has 6 O at 2.10 Å [ZrO₆ octahedron]. O1 has 2 Zr at 2.10 Å (156° apart) and 4 Sr (2 at 2.52 to 2.67 and 2 at 3.24 to 3.30 Å). O2 has 2 Zr at 2.10 Å (156° apart) and 3 Sr (1 at 2.55, 1 at 2.80 and 1 at 2.90 Å). The shortest Sr–Zr distance is 3.43 Å.", "Formation energy: −3.603 eV per atom, from fcc Sr (space group Fm-3m, ferromagnetic in r²SCAN, unlike the real metal; the moments lower it by about 8 meV per atom), ω-Zr (space group P6/mmm, lower in r²SCAN than its usual form) and O₂ molecules.", "Magnetism: no moments survive from a start with parallel spins.", "Band gap (r²SCAN): 4.28 eV, indirect, from a point near k = (0, 0.08, 0.12) to Γ. At their nearest, the two edges' k-points lie 0.15 Å⁻¹ apart. The least direct gap is 4.30 eV, at Γ. Here k is in the reciprocal axes of the conventional cell."]}, "run_times": {"this_calculation": ["VASP, r²SCAN single point, 2 runs (20 atoms): 5.2 min (72 k-points) and 8.9 min (24 k-points, spin-polarised, light settings) on 4 vCPUs.", "The learned potential PET-OMat, finite-difference Hessian to precondition DFT's relaxation (20 atoms): 14 s on 4 vCPUs (Intel Xeon).", "VASP, r²SCAN relaxation (20 atoms, 24 k-points, 2 steps): 2.3 min on 16 vCPUs (AMD EPYC).", "VASP, r²SCAN single point with band energies (20 atoms, 36 k-points, bands at 113 k-points): 8.9 min on 16 vCPUs (Intel Xeon).", "Together these used 4.0 vCPU-hours."]}}